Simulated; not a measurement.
{"formula": "CdInPS", "space_group": "R3m", "property": "surface energy and band edges", "of": {"face": "(1 0 -1 1)", "terminations": ["half a plane of S, with In at 0.44 Å beneath it as cut", "half a plane of S, with Cd at 1.34 Å beneath it as cut"]}, "method": {"name": "r²SCAN+rVV10 on a slab", "program": "dft"}, "notes": ["The cut leaves half of one plane on each side, and a face that ends in a whole plane can have very different values.", "The cut breaks 5.2 Cd–S (2.57 Å), 3.5 In–P (2.52 Å) and 1.7 In–S (2.53 Å) bonds per nm², for the two new faces together.", "The slab's two sides differ, so its energy and stress are their means, and any pair of numbers is in the order of the terminations.", "The slab is bare and stoichiometric. A learned potential (PET-OMat) chose its cut.", "The remaining notes are on the crystal's structure and ground state.", "The gap in r²SCAN+rVV10 is typically 20 to 30% too narrow, by our tests."], "caution": "Some of these results are doubtful; see the notes after them.", "values": {"mean_surface_energy_J_per_m2": null, "ionisation_energy_eV": null, "electron_affinity_eV": null}, "structure": {"cell": {"a": 4.148, "c": 20.371}, "sites": [["Cd", "3a", 0, 0, 0], ["In", "3a", 0, 0, 0.4966], ["P", "3a", 0, 0, 0.1242], ["S", "3a", 0, 0, 0.6208]], "relaxed_in": "r²SCAN+rVV10", "starting_structure": "a calculated one, made by putting other elements into a structure from the Materials Project or the Crystallography Open Database and relaxing it with the learned potential PET-OMat", "slab": {"atoms": 48, "thickness_A": 21.2, "surface_cell": {"a": 7.2, "b": 8.3, "gamma": 73.3}}}, "ground_state": {"method": "r²SCAN+rVV10", "program": "dft", "energy_above_hull_meV_per_atom": 12, "magnetic_order": "none"}, "notes_on_the_results": {"notes": ["As cut, the slab has an electric field inside, from a polar cut or from charge that passes between its sides, and it wasn't relaxed. Another termination of this face needn't have one. Such a field tilts a slab's levels, and makes its energy depend on its thickness. So its figures are unreliable, and none is given as a value."], "on_the_method": {"known_error": "None applies, since it gives no value."}}, "run_times": {"this_property": ["The learned potential PET-OMat, first guess at the structure, which DFT may not use (4 atoms): 14 s on 4 vCPUs (Intel Xeon).", "The learned potential PET-OMat, screening and relaxations of candidate slabs, 3 runs (at most 128 atoms): from 22 s (1 face) to 1.9 min (12 faces) on 16 vCPUs, summing to 3.0 min.", "r²SCAN+rVV10 relaxation in a fixed cell, 7 runs (cell with vacuum): from 17 s (16 atoms, 16 k-points, 6 steps) to 49 s (24 atoms, 36 k-points, 6 steps) on 16 vCPUs (AMD EPYC), summing to 3.9 min.", "r²SCAN+rVV10 single point, 12 runs: from 17 s (28 atoms, 9 k-points, cell with vacuum) to 3.5 min (24 atoms, 112 k-points, cell with vacuum) on 16 vCPUs (AMD EPYC), summing to 12 min.", "r²SCAN+rVV10 single point, 9 runs: from 7 s (4 atoms, 108 k-points) to 76 s (4 atoms, 2,128 k-points) on 4 vCPUs (AMD EPYC), summing to 3.4 min.", "r²SCAN+rVV10 single point with band energies, 3 runs (cell with vacuum): from 53 s (40 atoms, 9 k-points, bands at 20 k-points) to 97 s (24 atoms, 112 k-points, bands at 32 k-points) on 16 vCPUs (AMD EPYC), summing to 3.8 min.", "r²SCAN+rVV10 single point with band energies, 2 runs (4 atoms, bands at 1 k-point): 6 s (64 k-points) and 7 s (196 k-points) on 4 vCPUs (AMD EPYC).", "HSE06 single point (4 atoms, 196 k-points): 8 s on 16 vCPUs (AMD EPYC).", "HSE06 single point, 3 runs (cell with vacuum): from 4.5 min (28 atoms, 4 k-points) to 10 min (28 atoms, 6 k-points) on 16 vCPUs (AMD EPYC), summing to 22 min.", "Together these used 12 vCPU-hours.", "These runs were for 4 cuts of its faces together."]}}